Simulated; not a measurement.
{"formula": "La2Cu2Zn", "space_group": "C2/c", "property": "plasma frequency and Fermi velocity", "method": {"name": "r²SCAN", "program": "The DFT code and BoltzTraP2 26.3.1", "known_error": "In our tests on 28 metals, its plasma frequencies missed the measured ones by 13% in the median and were mostly too high, most of all in the magnets Fe and FeSn, at 1.7 and 2.6 times the measured."}, "notes": ["BoltzTraP2 interpolated the bands from 1944 irreducible k-points. The sums over the Fermi surface are at 300 K, without spin–orbit coupling. The plasma frequency is Drude's, unscreened. All electrons are taken to have one mean free path λ, which isn't calculated. Correlations that make electrons heavier are left out."], "values": {"plasma_frequency_eV": 2.89, "rms_fermi_velocity_1e5_m_per_s": 2.93, "resistivity_times_mean_free_path_1e-16_ohm_m2": 18.6, "lowest_plasma_frequency_eV": 2.51, "highest_plasma_frequency_eV": 3.35, "resistivity_times_mean_free_path_along_best_axis_1e-16_ohm_m2": 14.0, "resistivity_times_mean_free_path_along_worst_axis_1e-16_ohm_m2": 23.9}, "structure": {"cell": {"a": 9.689, "b": 5.703, "c": 8.201, "beta": 103.91}, "sites": [["La", "8f", 0.148, 0.1584, 0.1464], ["Cu", "8f", 0.1372, 0.3593, 0.5016], ["Zn", "4e", 0, 0.6447, 0.25]], "relaxed_in": "r²SCAN", "starting_structure": "a calculated one from the Alexandria database"}, "ground_state": {"method": "r²SCAN", "program": "dft", "energy_above_hull_meV_per_atom": 43, "magnetic_order": "none"}, "notes_on_the_results": {"notes": ["The plasma frequency is 3.35 eV at 2° from a, 2.74 along b and 2.51 at 2° from the normal to the ab plane, with a root mean square of 2.89. On their own k-mesh, these sums have 0.82 states per eV and atom at the Fermi level.", "The resistivity times λ is 14.0 × 10⁻¹⁶ Ω m² at 6° from a, 20.9 along b and 23.9 at 6° from the normal to the ab plane, with a harmonic mean of 18.6.", "The remaining notes are on the crystal's structure and ground state.", "Another structure of this formula, one from Alexandria in space group Immm, lies 12 meV per atom below the crystal."]}, "run_times": {"this_property": ["r²SCAN single point with band energies, 8 runs (10 atoms, 196 k-points): from 17 s (bands at 113 k-points) to 63 s (bands at 972 k-points) on 16 vCPUs, summing to 5.1 min.", "BoltzTraP2, band interpolation and Boltzmann transport, 4 runs (10 atoms, 8 bands): from 3 s (113 irreducible k-points) to 18 s (1,944 irreducible k-points) on 4 vCPUs (AMD EPYC), summing to 28 s.", "Together these used 83 vCPU-minutes."]}}